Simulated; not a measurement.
{"film": "amorphous In–Ga–Zn oxide (In:Ga:Zn = 1:3:6)", "defect": "one H in an oxygen vacancy", "method": "Plane-wave PAW DFT in VASP 6.6.1, with the potentials In_d, Ga_d_GW, Zn, O and H, at 450 eV, in a periodic amorphous cell of about 72 metal atoms, made self-consistent at the one k-point (¼, ¼, ¼). Each run begins with a rough one in PBEsol, which in a charged cell gives a BRMIX warning, as it starts from neutral atoms. Every run is a single point at a structure that r²SCAN relaxed in our DFT code, in a cell that a learned potential had quenched. A defect's structure is a minimum from a search about one site. It needn't be the lowest there, nor its charge the stable one. The cell has one defect for about 100 O, and a uniform background cancels any charge. Its O are matched to the perfect film's by the least movement, which also names any vacant site, and a distance from the defect is from the nearest of that site and its H. r²SCAN and LAK are meta-GGAs, and HSE06 is a screened hybrid. A quadrupole coupling, as NMR sees it, is C_Q = eQV_zz/h, where V_zz is the largest principal value in size of the electric field gradient at the nucleus, with the atoms at rest and no spin. η is that tensor's asymmetry, from 0 to 1, and near 1 the sign of C_Q means little. Q is 2.85783 for ²H, −25.58 for ¹⁷O, 772 for ¹¹⁵In, 107 for ⁷¹Ga and 122 for ⁶⁷Zn, in mb (Pyykkö, Mol. Phys. 116, 1328, 2018), the last good to 8%. The cores are frozen, so their polarisation is left out. The atoms described are any H, any hydroxyl's O, the nearest metal to any H on metal and, where electrons are trapped, the nearby metal or pair of metals whose spheres gain most s electrons in r²SCAN. Beside an H, those must also match the metals that hold the electrons in our DFT code. If that leaves no O or no metal, the most changed one is added, which is that within 4 Å whose 1s level the defect moves most, up or down. In, Ga and Zn count as bonded to O within 2.65, 2.35 and 2.5 Å, and to H within 2.45, 2.2 and 2.25, and H to O within 1.3.", "film's_making": "The film is modelled by 8 cubic, periodic and stoichiometric cells of 154 atoms, with no surface and no hydrogen of their own. A learned potential cooled each from a melt, at 10 K/ps from 1,900 to 700 K, at no pressure. r²SCAN relaxed the cells to zero pressure, though a cube keeps a shear stress of about 1 GPa, and aged them: it put a vacancy (neutral, and +2) or a proton at each O, or a hydride beside each metal atom, relaxed, undid that and relaxed again, and kept any form that was over 0.04 eV lower with no O–O or metal–metal bond. A wider search can still find lower ones. A sputtered or ALD film isn't made so, and its structure may differ.", "known_errors": "Against PySCF's r²SCAN with all electrons in 11 small molecules, the gradients at In, Ga and Zn were on average 10 to 12% too small with the usual potentials, and 2 to 4% with semicore ones, which free the next s and p shells. With either they were about 4% too small at O, and 3% too large at H. In four cells of amorphous InGaZnO₄, semicore potentials raised In's by 10%, Ga's by 9% and Zn's by 4%. No value here is corrected for that. In five defects' cells with the usual potentials, a cutoff of 600 eV or four k-points moved an element's in r²SCAN by under 1% on average. No larger cell was tried, and no second code has repeated a film.", "lab_check": "Against seven measured couplings of Zn, Ga and O in crystalline oxides and hydroxides, r²SCAN's median miss was 20%, which misses our bar of 15%, LAK's 20% and HSE06's 18%. r²SCAN's were 20 to 26% too small at three Ga, 43% at the one Zn, and up to 17% too large at three O. With semicore potentials, which we tried afterwards, its median miss was 18%. We found none at In or H, or in a film.", "series": "Quadrupole couplings: single H atoms in oxygen vacancies in amorphous In–Ga–Zn oxide (In:Ga:Zn = 1:3:6)", "cell": {"name": "cell 7, site 102", "atoms_with_no_defect": "In7 Ga21 Zn42 O84", "side_Å": 12.59, "film's_density_g/cm³": 5.44}, "charge": "−1", "hydrogen_is": "H on metal", "metals_about_the_vacant_site_in_the_perfect_film": "GaZn3", "atoms_within_4_Å_of_the_defect_or_described_below,_by_their_numbers_in_this_cell,_xyz_in_Å": "the vacant site: 1.60 -0.60 0.82; H 153: 0.00 0.00 0.00; Zn 49: 0.67 0.28 1.56; Zn 28: 0.97 -0.26 -1.37; Ga 24: 1.63 -2.06 1.69; Zn 51: 3.25 0.07 1.66; O 136: 0.24 1.48 -2.12; Zn 34: 0.12 2.57 -0.51; O 72: 2.68 -2.96 0.43; O 137: 0.11 -2.02 -1.69; O 82: 3.54 1.27 0.19; O 78: 0.87 2.22 1.42; Ga 9: -0.97 -2.62 -0.31; O 124: -0.01 -2.99 1.23; O 76: -2.50 -1.62 -0.07; O 107: -0.68 0.32 2.96; O 127: 2.45 -2.35 3.35; Ga 21: -3.27 0.00 -0.31; O 90: -2.96 1.02 1.19; O 132: 4.85 -1.20 1.48; Zn 65: -1.46 1.09 -2.95; Zn 68: 4.48 -2.35 -0.01; O 120: 2.63 0.04 -2.47; O 81: -3.02 0.99 -1.80; Zn 40: 2.74 2.90 0.61; Zn 57: 4.26 0.68 -1.44; Ga 10: -2.48 0.34 2.81; O 88: 4.04 0.40 3.52; O 92: -1.61 3.46 -0.80", "about_this_form": ["A wider search in r²SCAN has since found a lower form at this site and charge.", "Its H is bonded as at charge +1, and metals nearby trap the two further electrons. Except in Ga-rich films with no In, such forms nearly always lie over their site's form at +1 in HSE06, even with the Fermi level at the conduction edge."], "nuclei": [{"nucleus": "²H of atom 153", "is": "an H on metal", "neighbours_(and_how_many_O_each_metal_has)": "Zn at 1.69 Å (3 O), Zn at 1.72 Å (2 O); nearest O at 2.60 and 2.63 Å", "C_Q_MHz": {"r²SCAN": 0.053, "LAK": 0.054, "HSE06": 0.055}, "η": {"r²SCAN": 0.35, "LAK": 0.33, "HSE06": 0.36}}, {"nucleus": "¹⁷O of atom 107", "is": "the most changed O within 4 Å", "neighbours_(and_how_many_O_each_metal_has)": "Ga at 1.80 Å (4 O), Zn at 1.92 Å (4 O), Zn at 1.94 Å (2 O)", "from_the_defect_Å": 3.05, "in_the_perfect_film": "Ga at 1.82 Å (4 O), Zn at 1.84 Å (3 O), Zn at 1.94 Å (4 O)", "moved_from_there_Å": 0.25, "in_the_perfect_film_in_r²SCAN": {"C_Q_MHz": -3.05, "η": 0.95}, "C_Q_MHz": {"r²SCAN": 4.54, "LAK": 4.25, "HSE06": 4.68}, "η": {"r²SCAN": 0.6, "LAK": 0.6, "HSE06": 0.61}}, {"nucleus": "⁶⁷Zn of atom 28", "is": "the nearest metal to an H on metal", "neighbours": "O at 1.98, 2.02 and 2.03 Å; H at 1.69 Å; nearest metal Zn at 2.86 Å", "from_the_defect_Å": 1.69, "in_the_perfect_film": "O at 1.99, 2.00, 2.03 and 2.05 Å; nearest metal Zn at 2.92 Å", "moved_from_there_Å": 0.42, "in_the_perfect_film_in_r²SCAN": {"C_Q_MHz": -12.9, "η": 0.76}, "C_Q_MHz": {"r²SCAN": 27.0, "LAK": 27.7, "HSE06": 27.5}, "η": {"r²SCAN": 0.31, "LAK": 0.31, "HSE06": 0.34}}, {"nucleus": "⁷¹Ga of atom 24", "is": "a metal with a share of the trapped electrons", "neighbours": "O at 1.87, 1.87 and 1.94 Å; nearest metal Zn at 2.53 Å", "from_the_defect_Å": 1.7, "in_the_perfect_film": "O at 1.82, 1.84, 1.85 and 1.92 Å; nearest metal Zn at 3.06 Å", "moved_from_there_Å": 0.37, "s_electrons_gained_in_r²SCAN": 0.07, "in_the_perfect_film_in_r²SCAN": {"C_Q_MHz": 16.6, "η": 0.65}, "C_Q_MHz": {"r²SCAN": 15.4, "LAK": 15.6, "HSE06": 15.7}, "η": {"r²SCAN": 0.38, "LAK": 0.42, "HSE06": 0.39}}], "other_atoms_within_4_Å": {"columns": "the atom (and its neighbours), its distance from the defect in Å, C_Q in MHz in the perfect film in r²SCAN, the same here in r²SCAN, LAK and HSE06, and η here in r²SCAN", "rows": ["Zn 49 (2 O and 1 H, was 3 O) 1.48 60.0 12.9 13.5 13.9 0.70", "Zn 51 (3 O, was 4 O) 1.97 -22.0 17.7 18.3 18.4 0.87", "O 136 (Zn4) 2.60 -1.79 -2.23 -2.23 -2.23 0.67", "Zn 34 (4 O) 2.62 24.5 21.7 22.2 22.2 0.55", "O 72 (InGaZn) 2.63 4.65 5.04 4.68 5.22 0.63", "O 137 (Ga2Zn) 2.63 5.93 5.66 5.21 5.87 0.37", "O 82 (Zn3) 2.77 4.38 4.48 4.24 4.65 0.15", "O 78 (Zn5) 2.78 3.52 3.58 3.42 3.64 0.48", "Ga 9 (4 O) 2.81 10.7 13.2 13.2 13.5 0.61", "O 124 (Ga2Zn) 2.91 5.32 6.00 5.57 6.19 0.37", "O 76 (Ga2Zn) 2.98 4.47 4.53 4.11 4.78 0.93", "O 127 (InGaZn) 3.19 5.14 5.61 5.20 5.85 0.35", "Ga 21 (4 O) 3.28 -12.9 -12.5 -12.6 -13.2 0.41", "O 90 (Ga2Zn) 3.35 5.49 5.67 5.29 5.87 0.29", "O 132 (InZn3) 3.37 0.88 1.50 1.40 1.61 0.67", "Zn 65 (4 O) 3.47 33.1 27.8 28.3 28.5 0.65", "Zn 68 (4 O) 3.47 16.6 16.1 16.3 16.3 0.49", "O 120 (Zn4) 3.51 1.73 2.03 1.92 2.10 0.14", "O 81 (GaZn2) 3.65 4.31 4.26 4.01 4.40 0.81", "Zn 40 (4 O) 3.68 33.2 28.0 28.5 28.9 0.89", "Zn 57 (4 O) 3.72 27.6 25.3 25.7 25.8 0.24", "Ga 10 (4 O) 3.76 18.3 19.7 19.6 20.3 0.42", "O 88 (In3Zn) 3.78 4.38 4.13 3.87 4.36 0.46", "O 92 (Zn4) 3.90 4.38 4.51 4.28 4.65 0.31"]}, "run_times": ["r²SCAN ground state, with core levels and field gradients, in VASP, 2 runs (154 atoms): 385 to 504 s each on 16 vCPUs (AMD EPYC).", "LAK ground state, with core levels and field gradients, in VASP (154 atoms): 561 s on 16 vCPUs (Intel Xeon).", "HSE06 ground state, with core levels and field gradients, in VASP (154 atoms): 3,350 s on 16 vCPUs (AMD EPYC)."]}